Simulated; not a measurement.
{"series": "The ions of ZrMeX2, in the gas", "what_changes": "the ligand X", "about": "These values are gathered from the members' own records, and the series may have further members that aren't given here. A pair of members is compared in the methods that have both. The methods disagree on it if two put it in opposite orders, each by more than any stated margin, and it's otherwise too close to tell if one is within that margin. Signs are counted likewise. A percentage is null where the mean size is within the margin. Agreement between methods doesn't show that they're right.", "quantities": [{"quantity": "the vertical ionisation energy, in eV", "methods_and_checks": ["Single points in PySCF, in a triple-zeta basis with diffuse functions (quadruple zeta for CCSD(T)), on ωB97X-D3(BJ) structures, with a shared spin–orbit shift and, unless the value is vertical, zero-point energy. A member may never have been made. The check that follows covers only the members that are marked as within it. On 24 measured vertical ionisation energies of transition metals' compounds (d⁰ and d¹⁰ halides and oxides, metallocenes and two carbonyls), ωB97M-V is off by a mean of 0.22 eV (2.3%), which passes the limit of 5% that was set beforehand, as do its trends."], "members": [{"member": "ZrCp2Me (X = Cp)", "ωB97M-V": 5.73, "PBE0-D3(BJ)": 5.72, "r²SCAN-D4": 5.77, "B2GP-PLYP-D3(BJ)": 5.68}, {"member": "Zr(MeCp)2Me (X = MeCp, methylcyclopentadienyl)", "ωB97M-V": 5.57, "PBE0-D3(BJ)": 5.55, "r²SCAN-D4": 5.6, "B2GP-PLYP-D3(BJ)": 5.52}, {"member": "ZrMeF2 (X = F)", "ωB97M-V": 7.56, "PBE0-D3(BJ)": 7.6, "r²SCAN-D4": 7.55, "B2GP-PLYP-D3(BJ)": 7.6, "CCSD(T)": 7.62}, {"member": "ZrMeCl2 (X = Cl)", "ωB97M-V": 7.63, "PBE0-D3(BJ)": 7.61, "r²SCAN-D4": 7.57, "B2GP-PLYP-D3(BJ)": 7.62, "CCSD(T)": 7.67}], "agreement": {"margin": 0.05, "all methods": {"on_each_member's_sign": {"agree": 4, "disagree": 0}, "on_each_pair's_order": {"agree": 5, "disagree": 0, "too_close_to_tell": 1}}, "PBE0-D3(BJ) against ωB97M-V": {"on_each_member's_sign": {"agree": 4, "disagree": 0}, "on_each_pair's_order": {"agree": 5, "disagree": 0, "too_close_to_tell": 1}, "mean_difference": -0.0025, "mean_absolute_difference_as_percent_of_the_mean_size": 0.3, "mean_absolute_difference_in_changes_between_members_as_percent_of_their_mean_size": 2.4}, "r²SCAN-D4 against ωB97M-V": {"on_each_member's_sign": {"agree": 4, "disagree": 0}, "on_each_pair's_order": {"agree": 5, "disagree": 0, "too_close_to_tell": 1}, "mean_difference": 0.0, "mean_absolute_difference_as_percent_of_the_mean_size": 0.5, "mean_absolute_difference_in_changes_between_members_as_percent_of_their_mean_size": 4.2}, "B2GP-PLYP-D3(BJ) against ωB97M-V": {"on_each_member's_sign": {"agree": 4, "disagree": 0}, "on_each_pair's_order": {"agree": 5, "disagree": 0, "too_close_to_tell": 1}, "mean_difference": -0.0175, "mean_absolute_difference_as_percent_of_the_mean_size": 0.6, "mean_absolute_difference_in_changes_between_members_as_percent_of_their_mean_size": 3.9}, "CCSD(T) against ωB97M-V": {"on_each_member's_sign": {"agree": 2, "disagree": 0}, "on_each_pair's_order": {"agree": 0, "disagree": 0, "too_close_to_tell": 1}, "mean_difference": 0.05, "mean_absolute_difference_as_percent_of_the_mean_size": 0.7, "mean_absolute_difference_in_changes_between_members_as_percent_of_their_mean_size": 28.6}}}, {"quantity": "the adiabatic ionisation energy, in eV", "methods_and_checks": ["Single points in PySCF, in a triple-zeta basis with diffuse functions (quadruple zeta for CCSD(T)), on ωB97X-D3(BJ) structures, with a shared spin–orbit shift and, unless the value is vertical, zero-point energy. A member may never have been made. Each ion has the lowest form that any start reached. Other isomers weren't searched for, and may lie lower. The check that follows covers only the members that are marked as within it. On 23 measured adiabatic ionisation energies of transition metals' compounds (small oxides, carbonyls, Cp compounds and three monofluorides), ωB97M-V is off by a mean of 0.22 eV (2.9%), which passes the limit of 5% that was set beforehand, as do its trends."], "members": [{"member": "ZrCp2Me (X = Cp)", "ωB97M-V": 5.71, "PBE0-D3(BJ)": 5.69, "r²SCAN-D4": 5.75, "B2GP-PLYP-D3(BJ)": 5.65}, {"member": "Zr(MeCp)2Me (X = MeCp, methylcyclopentadienyl)", "ωB97M-V": 5.57, "PBE0-D3(BJ)": 5.54, "r²SCAN-D4": 5.6, "B2GP-PLYP-D3(BJ)": 5.52}, {"member": "ZrMeF2 (X = F)", "ωB97M-V": 7.25, "PBE0-D3(BJ)": 7.25, "r²SCAN-D4": 7.2, "B2GP-PLYP-D3(BJ)": 7.29, "CCSD(T)": 7.31}, {"member": "ZrMeCl2 (X = Cl)", "ωB97M-V": 7.32, "PBE0-D3(BJ)": 7.25, "r²SCAN-D4": 7.22, "B2GP-PLYP-D3(BJ)": 7.28, "CCSD(T)": 7.34}], "agreement": {"margin": 0.05, "all methods": {"on_each_member's_sign": {"agree": 4, "disagree": 0}, "on_each_pair's_order": {"agree": 5, "disagree": 0, "too_close_to_tell": 1}}, "PBE0-D3(BJ) against ωB97M-V": {"on_each_member's_sign": {"agree": 4, "disagree": 0}, "on_each_pair's_order": {"agree": 5, "disagree": 0, "too_close_to_tell": 1}, "mean_difference": -0.03, "mean_absolute_difference_as_percent_of_the_mean_size": 0.5, "mean_absolute_difference_in_changes_between_members_as_percent_of_their_mean_size": 3.2}, "r²SCAN-D4 against ωB97M-V": {"on_each_member's_sign": {"agree": 4, "disagree": 0}, "on_each_pair's_order": {"agree": 5, "disagree": 0, "too_close_to_tell": 1}, "mean_difference": -0.02, "mean_absolute_difference_as_percent_of_the_mean_size": 0.9, "mean_absolute_difference_in_changes_between_members_as_percent_of_their_mean_size": 7.4}, "B2GP-PLYP-D3(BJ) against ωB97M-V": {"on_each_member's_sign": {"agree": 4, "disagree": 0}, "on_each_pair's_order": {"agree": 5, "disagree": 0, "too_close_to_tell": 1}, "mean_difference": -0.0275, "mean_absolute_difference_as_percent_of_the_mean_size": 0.7, "mean_absolute_difference_in_changes_between_members_as_percent_of_their_mean_size": 4.6}, "CCSD(T) against ωB97M-V": {"on_each_member's_sign": {"agree": 2, "disagree": 0}, "on_each_pair's_order": {"agree": 0, "disagree": 0, "too_close_to_tell": 1}, "mean_difference": 0.04, "mean_absolute_difference_as_percent_of_the_mean_size": 0.5, "mean_absolute_difference_in_changes_between_members_as_percent_of_their_mean_size": 57.1}}}, {"quantity": "the adiabatic electron affinity, in eV", "methods_and_checks": ["Single points in PySCF, in a triple-zeta basis with diffuse functions (quadruple zeta for CCSD(T)), on ωB97X-D3(BJ) structures, with a shared spin–orbit shift and, unless the value is vertical, zero-point energy. A member may never have been made. Each ion has the lowest form that any start reached. Other isomers weren't searched for, and may lie lower. The check that follows covers only the members that are marked as within it. On 36 measured adiabatic electron affinities of transition metals' compounds (mostly oxides and carbonyls, with only two halides), ωB97M-V is off by a mean of 0.20 eV (9.8%), which passes the limit of 12% that was set beforehand, as do its trends."], "members": [{"member": "ZrCp2Me (X = Cp)", "note": "The methods disagree on the spin of ZrCp2Me⁻: the triplet is lower in PBE0-D3(BJ) and r²SCAN-D4, by up to 0.10 eV. The relaxed ZrCp2Me⁻ is taken as the singlet in every method.", "ωB97M-V": 0.17, "PBE0-D3(BJ)": 0.15, "r²SCAN-D4": 0.19, "B2GP-PLYP-D3(BJ)": 0.27}, {"member": "Zr(MeCp)2Me (X = MeCp, methylcyclopentadienyl)", "note": "The triplet of Zr(MeCp)2Me⁻ lies too close to its singlet to be sure of its spin.", "ωB97M-V": 0.19, "PBE0-D3(BJ)": 0.16, "r²SCAN-D4": 0.21, "B2GP-PLYP-D3(BJ)": 0.29}, {"member": "ZrMeF2 (X = F)", "ωB97M-V": 0.8, "PBE0-D3(BJ)": 0.69, "r²SCAN-D4": 0.64, "B2GP-PLYP-D3(BJ)": 0.83, "CCSD(T)": 0.95}, {"member": "ZrMeCl2 (X = Cl)", "note": "The triplet of ZrMeCl2⁻ lies too close to its singlet to be sure of its spin.", "ωB97M-V": 1.09, "PBE0-D3(BJ)": 0.99, "r²SCAN-D4": 1.01, "B2GP-PLYP-D3(BJ)": 1.07, "CCSD(T)": 1.19}], "agreement": {"margin": 0.05, "all methods": {"on_each_member's_sign": {"agree": 4, "disagree": 0}, "on_each_pair's_order": {"agree": 5, "disagree": 0, "too_close_to_tell": 1}}, "PBE0-D3(BJ) against ωB97M-V": {"on_each_member's_sign": {"agree": 4, "disagree": 0}, "on_each_pair's_order": {"agree": 5, "disagree": 0, "too_close_to_tell": 1}, "mean_difference": -0.065, "mean_absolute_difference_as_percent_of_the_mean_size": 11.6, "mean_absolute_difference_in_changes_between_members_as_percent_of_their_mean_size": 10.1}, "r²SCAN-D4 against ωB97M-V": {"on_each_member's_sign": {"agree": 4, "disagree": 0}, "on_each_pair's_order": {"agree": 5, "disagree": 0, "too_close_to_tell": 1}, "mean_difference": -0.05, "mean_absolute_difference_as_percent_of_the_mean_size": 12.4, "mean_absolute_difference_in_changes_between_members_as_percent_of_their_mean_size": 19.0}, "B2GP-PLYP-D3(BJ) against ωB97M-V": {"on_each_member's_sign": {"agree": 4, "disagree": 0}, "on_each_pair's_order": {"agree": 5, "disagree": 0, "too_close_to_tell": 1}, "mean_difference": 0.0525, "mean_absolute_difference_as_percent_of_the_mean_size": 11.1, "mean_absolute_difference_in_changes_between_members_as_percent_of_their_mean_size": 12.8}, "CCSD(T) against ωB97M-V": {"on_each_member's_sign": {"agree": 2, "disagree": 0}, "on_each_pair's_order": {"agree": 1, "disagree": 0}, "mean_difference": 0.125, "mean_absolute_difference_as_percent_of_the_mean_size": 13.2, "mean_absolute_difference_in_changes_between_members_as_percent_of_their_mean_size": 17.2}}}, {"quantity": "the peak of the total cross section for ionisation by electrons, in Å²", "methods_and_checks": ["The binary-encounter-Bethe (BEB) model, on PySCF's Hartree–Fock orbitals with its threshold moved to DFT's ionisation energy, or on G₀W₀'s levels from ωB97X-D3(BJ). Both have core potentials beyond Ne. On 1 measured peak cross section of a transition metal's compound, BEB on Hartree–Fock's levels is off by 0.30 Å² (2.0%), but that is too few to judge."], "members": [{"member": "ZrCp2Me (X = Cp)", "BEB on Hartree–Fock's levels": 29.8, "BEB on G₀W₀'s levels": 33.9}, {"member": "Zr(MeCp)2Me (X = MeCp, methylcyclopentadienyl)", "BEB on Hartree–Fock's levels": 35.1, "BEB on G₀W₀'s levels": 40.1}, {"member": "ZrMeF2 (X = F)", "BEB on Hartree–Fock's levels": 8.93, "BEB on G₀W₀'s levels": 10.3}, {"member": "ZrMeCl2 (X = Cl)", "BEB on Hartree–Fock's levels": 13.6, "BEB on G₀W₀'s levels": 15.2}], "agreement": {"BEB on G₀W₀'s levels against BEB on Hartree–Fock's levels": {"on_each_member's_sign": {"agree": 4, "disagree": 0}, "on_each_pair's_order": {"agree": 6, "disagree": 0}, "mean_difference": 3.02, "mean_absolute_difference_as_percent_of_the_mean_size": 13.8, "mean_absolute_difference_in_changes_between_members_as_percent_of_their_mean_size": 14.1}}}, {"quantity": "the mean static electronic polarisability, in Å³", "methods_and_checks": ["ωB97M-V without its VV10 term, in PySCF, with all electrons in x2c-TZVPPall and diffuse functions. The polarisability is the electronic part alone, from the dipole in small static fields. The check that follows covers only the members that are marked as within it. On 16 measured polarisabilities (of hydrides, halides, three metallocenes and OsO4), ωB97M-V is off by a mean of 0.31 Å³ (3.6%), which passes the limit of 6% that was set beforehand, as do its trends."], "members": [{"member": "ZrCp2Me (X = Cp)", "ωB97M-V": 23.3}, {"member": "Zr(MeCp)2Me (X = MeCp, methylcyclopentadienyl)", "ωB97M-V": 27.0}, {"member": "ZrMeF2 (X = F)", "ωB97M-V": 9.25}, {"member": "ZrMeCl2 (X = Cl)", "ωB97M-V": 13.2}]}]}